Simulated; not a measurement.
{"formula": "Sn3N4", "space_group": "Fd-3m", "property": "cell", "units": {"volume": "Å³ per atom", "a": "Å"}, "notes": ["A calculated cell leaves out zero-point and thermal expansion, unless its method names them.", "The starting structure is a calculated one from the Materials Project, with 14 atoms in the primitive cell.", "A method without structure_from relaxed the crystal itself. Its time sums all of its runs on this crystal, with any search of magnetic orders. A method with structure_from starts from that ground state, whose runs its time leaves out, and so does one with relaxed_again_from, which then relaxes the crystal by its own method. Runs on elements and free atoms, which many crystals share, are mostly left out too. Machines differ, so like runs' times can differ severalfold. K-points are counted before symmetry."], "calculated": {"the local density approximation": [{"method": "LDA", "program": "our DFT code", "values": {"volume": 12.9, "a": 8.972}, "vCPU_hours": 0.022, "longest_run": "Our DFT code, LDA single point with band energies (14 atoms, 5×5×5 k-mesh, bands at 47 k-points): 5 s on 4 vCPUs (AMD EPYC)"}], "GGAs": [{"method": "AM05", "program": "VASP 6.6.1", "values": {"volume": 13.17, "a": 9.035}}, {"method": "BLYP", "program": "our DFT code", "values": {"volume": 14.21, "a": 9.266}, "vCPU_hours": 0.12, "longest_run": "Our DFT code, BLYP single point with band energies (14 atoms, 6×6×6 k-mesh, bands at 145 k-points): 18 s on 16 vCPUs (Intel Xeon)"}, {"method": "PBE", "program": "VASP 6.6.1", "values": {"volume": 13.62, "a": 9.136}}, {"method": "PBE", "program": "our DFT code", "values": {"volume": 13.63, "a": 9.138}, "vCPU_hours": 0.03, "longest_run": "Our DFT code, PBE relaxation (14 atoms, 5×5×5 k-mesh, 5 steps): 5 s on 4 vCPUs (AMD EPYC)"}, {"method": "PBEsol", "program": "our DFT code", "values": {"volume": 13.2, "a": 9.041}, "vCPU_hours": 0.023, "longest_run": "Our DFT code, PBEsol relaxation (14 atoms, 5×5×5 k-mesh, 4 steps): 5 s on 4 vCPUs (AMD EPYC)"}, {"method": "PBEsol", "program": "VASP 6.6.1", "values": {"volume": 13.18, "a": 9.038}}, {"method": "revPBE", "program": "our DFT code", "values": {"volume": 13.83, "a": 9.183}, "vCPU_hours": 0.031, "longest_run": "Our DFT code, revPBE relaxation (14 atoms, 5×5×5 k-mesh, 5 steps): 5 s on 4 vCPUs (AMD EPYC)"}, {"method": "RPBE", "program": "our DFT code", "values": {"volume": 13.91, "a": 9.201}, "vCPU_hours": 0.038, "longest_run": "Our DFT code, RPBE relaxation (14 atoms, 5×5×5 k-mesh, 5 steps): 5 s on 4 vCPUs (AMD EPYC)"}, {"method": "PBEsol, at 300 K with vibrations, on the crystal relaxed again in that", "program": "Our DFT code; the learned potential PET-OMAD; the learned potential PET-MAD; the learned potential PET-OMat", "relaxed_again_from": "r²SCAN", "calculation": "quasi-harmonic phonons", "notes": ["Learned potentials only chose its wavevectors and screened its stability."], "values": {"volume": 13.32}, "details": {"volume": "and 13.20 without them"}, "vCPU_hours": 1.0, "longest_run": "Our DFT code, PBEsol single point (28 atoms, 150 k-points): 35 s on 16 vCPUs (Intel Xeon)"}], "GGAs with dispersion forces": [{"method": "BEEF-vdW", "program": "VASP 6.6.1", "values": {"volume": 13.73, "a": 9.161}}, {"method": "optB86b-vdW", "program": "VASP 6.6.1", "values": {"volume": 13.42, "a": 9.091}}, {"method": "optB88-vdW", "program": "VASP 6.6.1", "values": {"volume": 13.56, "a": 9.124}}, {"method": "PBE+D3", "program": "our DFT code", "values": {"volume": 13.34, "a": 9.074}, "vCPU_hours": 0.024, "longest_run": "Our DFT code, PBE+D3 relaxation (14 atoms, 5×5×5 k-mesh, 5 steps): 5 s on 4 vCPUs (AMD EPYC)"}, {"method": "rev-vdW-DF2", "program": "VASP 6.6.1", "values": {"volume": 13.45, "a": 9.098}}, {"method": "revPBE+D3", "program": "our DFT code", "values": {"volume": 13.26, "a": 9.056}, "vCPU_hours": 0.024, "longest_run": "Our DFT code, revPBE+D3 relaxation (14 atoms, 5×5×5 k-mesh, 5 steps): 5 s on 4 vCPUs (AMD EPYC)"}, {"method": "rVV10", "program": "VASP 6.6.1", "values": {"volume": 13.93, "a": 9.206}}, {"method": "vdW-DF-cx", "program": "VASP 6.6.1", "values": {"volume": 13.26, "a": 9.056}}, {"method": "vdW-DF2", "program": "VASP 6.6.1", "values": {"volume": 14.58, "a": 9.347}}, {"method": "vdW-DF3-opt2", "program": "VASP 6.6.1", "values": {"volume": 13.39, "a": 9.085}}], "meta-GGAs": [{"method": "LAK", "program": "VASP 6.6.1", "values": {"volume": 13.58, "a": 9.128}}, {"method": "MS2", "program": "VASP 6.6.1", "values": {"volume": 13.44, "a": 9.095}}, {"method": "OFR2", "program": "VASP 6.6.1", "values": {"volume": 13.23, "a": 9.048}}, {"method": "r²SCAN", "program": "our DFT code", "values": {"volume": 13.18, "a": 9.037}, "vCPU_hours": 0.047, "longest_run": "Our DFT code, r²SCAN single point (14 atoms, 6×6×6 k-mesh): 9 s on 4 vCPUs (AMD EPYC)"}, {"method": "r²SCAN", "program": "VASP 6.6.1", "values": {"volume": 13.2, "a": 9.042}}, {"method": "r²SCAN", "program": "ABINIT 10.8.3", "values": {"volume": 13.21, "a": 9.045}}, {"method": "r²SCAN+D3", "program": "our DFT code", "values": {"volume": 13.06, "a": 9.009}, "vCPU_hours": 0.03, "longest_run": "Our DFT code, r²SCAN+D3 relaxation (14 atoms, 5×5×5 k-mesh, 5 steps): 6 s on 4 vCPUs (AMD EPYC)"}, {"method": "r²SCAN+D4", "program": "our DFT code", "values": {"volume": 13.07, "a": 9.013}, "vCPU_hours": 0.03, "longest_run": "Our DFT code, r²SCAN+D4 single point with band energies (14 atoms, 5×5×5 k-mesh, bands at 47 k-points): 7 s on 4 vCPUs (AMD EPYC)"}, {"method": "r²SCAN+rVV10", "program": "our DFT code", "values": {"volume": 13.09, "a": 9.016}, "vCPU_hours": 0.031, "longest_run": "Our DFT code, r²SCAN+rVV10 relaxation (14 atoms, 5×5×5 k-mesh, 5 steps): 6 s on 4 vCPUs (AMD EPYC)"}, {"method": "SCAN", "program": "VASP 6.6.1", "values": {"volume": 13.18, "a": 9.037}}, {"method": "r²SCAN, at 300 K with vibrations", "program": "Our DFT code; the learned potential PET-OMAD; the learned potential PET-MAD; the learned potential PET-OMat", "structure_from": "r²SCAN", "calculation": "quasi-harmonic phonons", "notes": ["Learned potentials only chose its wavevectors and screened its stability."], "values": {"volume": 13.3}, "details": {"volume": "and 13.18 without them"}, "vCPU_hours": 1.8, "longest_run": "Our DFT code, r²SCAN single point (28 atoms, 150 k-points): 52 s on 16 vCPUs (AMD EPYC)"}], "hybrid functionals": [{"method": "B3LYP", "program": "our DFT code", "values": {"volume": 13.48, "a": 9.105}, "vCPU_hours": 0.47, "longest_run": "Our DFT code, B3LYP relaxation (14 atoms, 4×4×4 k-mesh, 5 steps): 50 s on 16 vCPUs (Intel Xeon)"}, {"method": "HSE06", "program": "our DFT code", "values": {"volume": 13.01, "a": 8.999}, "vCPU_hours": 0.5, "longest_run": "Our DFT code, HSE06 single point with band energies (14 atoms, 5×5×5 k-mesh, bands at 1 k-point): 41 s on 16 vCPUs (Intel Xeon)"}, {"method": "HSE06", "program": "VASP 6.6.1", "values": {"volume": 13.01, "a": 8.998}}, {"method": "HSE06+D3", "program": "our DFT code", "values": {"volume": 12.72, "a": 8.93}, "vCPU_hours": 0.51, "longest_run": "Our DFT code, HSE06+D3 relaxation (14 atoms, 4×4×4 k-mesh, 5 steps): 90 s on 16 vCPUs (Intel Xeon)"}, {"method": "HSEsol", "program": "our DFT code", "values": {"volume": 12.78, "a": 8.944}, "vCPU_hours": 0.49, "longest_run": "Our DFT code, HSEsol relaxation (14 atoms, 4×4×4 k-mesh, 4 steps): 64 s on 16 vCPUs (Intel Xeon)"}, {"method": "PBE0", "program": "our DFT code", "values": {"volume": 13.0, "a": 8.996}, "vCPU_hours": 0.26, "longest_run": "Our DFT code, PBE0 relaxation (14 atoms, 4×4×4 k-mesh, 5 steps): 29 s on 16 vCPUs (AMD EPYC)"}, {"method": "r²SCAN0", "program": "our DFT code", "values": {"volume": 12.81, "a": 8.953}, "vCPU_hours": 0.35, "longest_run": "Our DFT code, r²SCAN0 relaxation (14 atoms, 4×4×4 k-mesh, 5 steps): 49 s on 16 vCPUs (AMD EPYC)"}, {"method": "r²SCANh", "program": "our DFT code", "values": {"volume": 13.02, "a": 9.001}, "vCPU_hours": 0.3, "longest_run": "Our DFT code, r²SCANh single point with band energies (14 atoms, 5×5×5 k-mesh, bands at 1 k-point): 30 s on 16 vCPUs (Intel Xeon)"}], "quantum Monte Carlo and coupled clusters": [{"method": "AFQMC", "program": "Our DFT code; VASP 6.6.1", "structure_from": "r²SCAN", "calculation": "AFQMC on the volume", "qualified_as": {"volume": "in a supercell of 14 atoms, carried to the infinite crystal by the RPA"}, "uncertainty_of_the_calculation": {"volume": 0.14}, "notes": ["Our DFT code calculated the energy by auxiliary-field quantum Monte Carlo (AFQMC) at 11.92, 13.18 and 14.56 Å³ per atom, in a supercell of 14 atoms at one k-point, with a basis made from PBEsol's orbitals. VASP carried it to the infinite crystal by the random-phase approximation (RPA) on Hartree–Fock orbitals. At each volume, r²SCAN relaxed the atoms."], "values": {"volume": 13.01}}]}, "without_a_value": [{"methods": ["revTPSS in VASP"], "why": "Our set-up doesn't run it."}, {"methods": ["r²SCAN-L in VASP"], "why": "Our set-up doesn't run it."}]}